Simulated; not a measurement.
{"formula": "MoRhCu", "space_group": "Imm2", "property": "relaxed structure and formation energy", "method": {"name": "r²SCAN", "program": "dft", "known_error": "On alloys and other crystals with few anions or none in our tests, it missed measured formation enthalpies by 0.05 eV per atom and volumes by 1.5% on average. Its competing phases and elements may have used any of our builds. Put on one zero, their energies agreed within 0.13 meV per atom in nine of ten, but about one magnetic run in fifty ended in another state."}, "notes": ["A learned potential took the relaxation's first steps, and DFT finished it. No distortion of lower symmetry was looked for, except any that an order of spins or orbitals brings, so the crystal may be unstable against one.", "The hull is built from a list of measured and predicted phases of these elements, in the same method. Most of those were relaxed by a learned potential and then loosely by DFT, which in a few left the potential's cell as it was.", "In our tests the cohesive energies of 22 transition metals missed by 0.4 eV per atom on average, and a compound carries its elements' errors in proportion.", "The states at the Fermi level are averaged over about 0.1 eV.", "The formation energy is relative to bcc Mo, fcc Rh and fcc Cu.", "Our list of phases has no other structure of this formula, so none was compared."], "values": {"formation_energy_eV_per_atom": -0.046, "energy_above_hull_meV_per_atom": 82, "cohesive_energy_eV_per_atom": 5.03, "band_gap_eV": 0.0, "states_at_fermi_level_per_eV_per_atom": 0.6, "unenhanced_sommerfeld_coefficient_mJ_per_K2_per_mol_of_atoms": 1.42, "density_g_per_cm3": 10.7, "volume_Å3_per_atom": 13.57, "magnetic_order": "none", "dimensions_of_bonding": 3, "is_polar": true, "nearest_neighbours_Å": {"Mo–Rh": 2.62, "Mo–Cu": 2.64}, "neighbours": {"Mo": "5 Rh (1 at 2.62 and 4 at 2.69 Å), 5 Cu (1 at 2.64 and 4 at 2.67 Å) and 2 Mo at 2.72 Å [cuboctahedron]", "Rh": "5 Mo (1 at 2.62 and 4 at 2.69 Å), 5 Cu (1 at 2.66 and 4 at 2.67 Å) and 2 Rh at 2.72 Å [cuboctahedron]", "Cu": "5 Mo (1 at 2.64 and 4 at 2.67 Å), 5 Rh (1 at 2.66 and 4 at 2.67 Å) and 2 Cu at 2.72 Å [cuboctahedron]"}, "lowest_mixture_of_other_formulas": [{"formula": "MoRh2", "space_group": "Pnma", "share_of_atoms": 0.5, "formation_energy_eV_per_atom": -0.256, "structure_is_from": "Alexandria"}, {"formula": "Cu", "share_of_atoms": 0.333}, {"formula": "Mo", "share_of_atoms": 0.167}], "energy_above_that_mixture_meV_per_atom": 82}, "structure": {"cell": {"a": 2.723, "b": 3.775, "c": 7.924}, "sites": [["Mo", "2a", 0, 0, 0], ["Rh", "2a", 0, 0, 0.3308], ["Cu", "2a", 0, 0, 0.6664]], "relaxed_in": "r²SCAN", "before_relaxation": {"source": "a calculated one from the Alexandria database", "space_group": "Imm2", "cell": {"a": 2.746, "b": 3.82, "c": 7.999}, "sites": [["Mo", "2a", 0, 0, 0], ["Rh", "2a", 0, 0, 0.3313], ["Cu", "2a", 0, 0, 0.6661]]}}, "notes_on_the_results": {"notes": ["No lower state came from starting with parallel or opposed spins."]}, "run_times": {"relaxation_and_ground_state": ["The learned potential PET-MAD, first guess at the structure, which DFT may not use (3 atoms): 8 s on 4 vCPUs (Intel Xeon).", "r²SCAN single point, 11 runs: from 7 s (3 atoms, 192 k-points, spin-polarised) to 26 s (6 atoms, 480 k-points, spin-polarised, light settings) on 4 vCPUs (AMD EPYC), summing to 2.7 min.", "r²SCAN relaxation (3 atoms, 960 k-points, 5 steps): 14 s on 4 vCPUs (AMD EPYC).", "r²SCAN relaxation (3 atoms, 5,488 k-points, 4 steps): 19 s on 16 vCPUs (AMD EPYC).", "r²SCAN single point with band energies (3 atoms, 1,125 k-points, bands at 814 k-points): 17 s on 4 vCPUs (AMD EPYC).", "Together these used 18 vCPU-minutes."]}}